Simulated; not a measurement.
{"film": "amorphous In–Zn oxide (In:Zn = 1:3)", "defect": "one added H", "series": "Added H atoms in amorphous In–Zn oxide (In:Zn = 1:3), from site to site", "method": "Plane-wave PAW DFT in our DFT code, at the one k-point (¼, ¼, ¼) and at the film's own fixed lattice. r²SCAN found the structures, with the middle of a smooth cutoff at 330 eV in the searches and then at 540 eV. HSE06, DD-PBE0 and HISS are single points at those structures, at 510 eV. DD-PBE0 has 1/ε∞ = 0.252 of exact exchange, by the film's calculated ε∞, and HISS is a double range-separated hybrid. An even number of electrons was relaxed without spin, and then tested for a lower magnetic state in r²SCAN, but in the hybrids only at saddles with a narrow gap. \"HSE06, relaxed\" is no single point, but has each structure converged again in HSE06. At each charge DFT relaxed starting structures about the site, and for a full shell that stayed there a learned potential proposed more. The lowest form at the site was taken, which needn't be the lowest in the cell. Where hops were searched, it then settled, step by step, into any lower minimum that it reaches with its electrons kept, either over less than 0.2 eV or, if that minimum is no hop away, by a way no higher than its lowest hop. Values are for the settled form unless they say otherwise. H was searched throughout one sphere, of radius 3.5 Å about an O, so its forms lie at different places. At +1 it's a hydroxyl. At −1 it was searched as H⁻ on metal, and separately as a hydroxyl beside two electrons that metals trap within 4.2 Å of the H, and a level takes the lower of those in each method unless it says otherwise. That second search mostly began by drawing two metals together as the O between them made way. It had no learned potential, hops or settling, so how fast its form arises is unknown, and charge 0 wasn't started from it. A formation energy has the Fermi level at the conduction edge, counts O from ½O₂ and H from ½H₂ at rest, and has Kumagai and Oba's correction for a charge's images. A level (q/q′) is the Fermi level at which those charges tie. Levels are counted from the same method's conduction edge in the perfect cell, with its atoms at rest, so a negative one is in the gap and a positive one in the band. That edge is at Γ, from a 2×2×2 mesh. Electrons that spread over more than a quarter of the atoms are the band's, and give no value. Atoms' shares and charges, lengths and harmonic wavenumbers are r²SCAN's. A free energy adds the ideal gas and three modes for each atom that comes or goes, and no other change in the film's vibrations or edges. To see whether the glass itself had relaxed, each full shell's form was undone, with any missing O put back in the best of up to 25 holes. A form one hop away wasn't, and may include such a gain. It's the end of one of the lowest few hops, and others may end lower. In, Ga and Zn count as bonded to O within 2.65, 2.35 and 2.5 Å, and to H within 2.45, 2.2 and 2.25. A bond to O is broken or made if it passes that by 0.15 Å on both sides. Coordinates are in Å from the O, the vacant site, the H or the middle of two H.", "film's_making": "The film is modelled by 7 cubic, periodic and stoichiometric cells of 153 atoms, with no surface and no hydrogen of their own. A learned potential cooled each from a melt, at 30 K/ps from 1,900 to 700 K, at no pressure. Most compositions were cooled more slowly, but those like this one then tend to crystallise. 3 more of this film's cells were dropped for beginning to crystallise. r²SCAN relaxed the cells to zero pressure, though a cube keeps a shear stress of about 1 GPa, and aged them: it put a vacancy (neutral, and +2) or a proton at each O, or a hydride beside each metal atom, relaxed, undid that and relaxed again, and kept any form that was over 0.04 eV lower with no O–O or metal–metal bond. A wider search can still find lower ones. A sputtered or ALD film isn't made so, and its structure may differ.", "known_errors": "At 34 sites r²SCAN's search was repeated with twice the effort and another seed. Of their 60 forms, 49 kept their energy within 0.05 eV. Seven came out lower, by up to 0.4 eV (about 30% of r²SCAN's gap), and four higher, by up to 0.75. Forms in five compositions were relaxed again in cells eight times as large, in r²SCAN at the lower cutoff and with no new search. Some bare vacancies then gave their electrons to the band, and fell by 0.4 to 1.5 eV (30% of r²SCAN's gap or more), so the small cell can hold forms that a film wouldn't. They were all three neutral ones whose filled level lay within 0.3 eV of the conduction edge, three of 13 from there to 0.7, and seven of nine at +1 within 0.6, but none of 13 deeper forms. With electrons kept at the defect, 39 levels moved by 0.05 eV (root mean square; 4% of that gap), and 81 formation energies by 0.06, but 20 others, in which more than five atoms move over 0.5 Å, by 0.18 (15%). At the same structures, 16 r²SCAN levels differed in VASP by 0.04 eV, and 40 formation energies by 0.07 (root mean squares; 3 and 5% of the gap). From each method's conduction edge, 29 levels lay on average 0.57 eV higher in r²SCAN than in the RPA with G₀W₀'s edge, and 0.40 higher in HSE06 (19 and 14% of G₀W₀'s gap). DD-PBE0's and HISS's differed from the RPA's by 2 and 5% of it (root mean squares), though their gaps are 17% wider. Those tests were made before the hydroxyl was searched at −1. With about twice the starts its energy stayed within 0.05 eV at 17 of 24 sites, fell at six, by up to 0.3 eV (about 25% of r²SCAN's gap), and rose at one, by 0.4. A site then also starts from the whole cell's other minima, which lowered about one in eight, by a median of 0.3 eV and up to 1.2. Others may be missed by as much. In cells eight times as large, 20 forms with two electrons trapped beside one H were relaxed again too. Five of the nine whose filled level lay over r²SCAN's conduction edge or within 0.3 eV of it gave them to the band, but none of 11 deeper ones. With their electrons kept, their levels moved by 0.05 eV (root mean square; 3% of r²SCAN's gap). With the hydroxyl, 13 r²SCAN levels differed in VASP by 0.02 eV (2% of the gap), and 11 lay on average 0.57 eV over the RPA's, HSE06's 0.36 over, DD-PBE0's 0.04 under and HISS's 0.06 over (19, 12, 1 and 2% of G₀W₀'s gap). The correction for images puts its whole charge at the H, which by a model of two point charges lowers its level by about 0.02 eV.", "lab_check": "We found no measured thermodynamic level or formation energy of this defect in an amorphous film, so those and their trends with composition are unchecked. r²SCAN and HSE06 make H a shallow donor in crystalline ZnO, In₂O₃ and β-Ga₂O₃, as H or muonium is observed to be, while DD-PBE0 and HISS put its (+1/−1) level 0.3 eV under β-Ga₂O₃'s conduction edge. In dense amorphous InGaZnO₄ each method makes the lowest H⁺ stabler than the lowest H⁻ up to the conduction edge, in all eight cells, and in HSE06 no neutral atom was stable at any of 58 sites, as measured carriers and muons imply. A hydroxyl beside two trapped electrons, which was searched after that check, is stabler than the cell's lowest H⁺ at the edge in one of them in DD-PBE0 and HISS, and in none in r²SCAN or HSE06. With no bar set, H⁻'s filled level there (at the 50 or so sites where it stood out from the valence band) was on average 27% shallower in HSE06 than a measured state that grows with H but may be OH's, and 3 to 6% deeper in HISS and DD-PBE0. Five of hydrogen's harmonic wavenumbers in crystalline ZnO and In₂O₃ were 5.3% from measured ones in r²SCAN (root mean square, with the stretches' anharmonicity taken out), which just misses our bar of 5%. HSE06's gap of amorphous InGaZnO₄ is 21% under measured ones, and DD-PBE0's and HISS's are 8 to 9% over.", "cell": {"atoms": "In18 Zn54 O81", "side_Å": 12.42, "film's_density_g/cm³": 6.03}, "site": "cell 7, site 83, an O that was chosen at random, apart from its cell's others", "cell's_gap_eV": {"r²SCAN": 0.84, "HSE06": 1.93, "DD-PBE0": 2.64, "HISS": 2.81, "HSE06, relaxed": 1.99}, "calculated_static_permittivity_in_the_correction": 13.3, "charges": [{"charge": "+1", "starting_structures": "53, of which 11 went to another place or bonding", "hydrogen_is": "a hydroxyl", "hydrogen": [{"nearest_O_Å": 0.969, "next_O_Å": 2.7, "between_those_O_Å": 2.94, "nearest_O's_metals": "Zn at 1.97 Å (4 O), Zn at 2.07 Å (4 O), In at 2.27 Å (5 O)", "Bader_charge_e": 0.57}], "from_the_chosen_site_Å": 3.04, "film's_change": {"furthest_move": "Zn by 0.35 Å"}, "atoms_within_3.5_Å_xyz": "H 0.00 0.00 0.00; O -0.91 -0.30 -0.16; Zn -1.14 0.00 -2.09; Zn -2.01 0.85 1.17; Zn 0.21 -0.62 2.58; O -0.55 1.16 2.37; In -1.18 -2.54 0.08; O 0.83 -2.74 -0.48; O 2.04 -0.75 1.99; Zn 2.35 -1.90 0.40; O -0.77 1.88 -2.49; O 1.02 3.15 0.05; Zn 0.58 2.69 1.86; O -0.83 -2.42 2.12; O -0.01 -1.09 -3.16; Zn 1.57 -1.89 -2.29; O -2.28 2.62 0.43", "H's_wavenumbers_cm⁻¹": [3708, 856, 708], "formation_energy_eV": {"r²SCAN": -0.83, "HSE06": -0.62, "DD-PBE0": -0.32, "HISS": -0.32, "HSE06, relaxed": -0.59}, "of_which_the_images'_correction_in_r²SCAN_eV": 0.12}, {"charge": "0", "searched_without": "any start from the hydroxyl beside trapped electrons, which with one electron may be a form too, and the lowest", "starting_structures": "2, of which 2 gave electrons to the conduction band", "no_form": "r²SCAN found none here, and the hybrids weren't tried."}, {"charge": "−1", "searched_as": "H⁻ on metal", "starting_structures": "45, of which 9 went to another place or bonding and 7 gave electrons to the conduction band", "hydrogen_is": "H on metal", "hydrogen": [{"nearest_O_Å": 2.415, "its_metals": "Zn at 1.59 Å (3 O), Zn at 1.72 Å (3 O)", "Bader_charge_e": -0.38}], "from_the_chosen_site_Å": 3.62, "film's_change": {"furthest_move": "Zn by 0.69 Å", "move_over_0.5_Å": "1 Zn", "bonds_broken": "1 Zn–O", "bonds_made": "1 Zn–O"}, "atoms_within_3.5_Å_xyz": "H 0.00 0.00 0.00; Zn 1.11 0.84 0.77; Zn 0.85 -1.45 -0.35; O -0.84 -1.82 -1.34; O -2.19 -0.17 1.13; O 0.34 2.50 0.04; O 2.61 -0.72 0.10; O 0.74 -0.92 2.58; In -0.07 2.23 -1.98; Zn -1.25 -1.06 2.52; In -2.85 -1.18 -0.53; O -0.31 0.46 -3.20; O 0.82 -3.28 0.44; O 2.49 1.50 1.94", "H's_wavenumbers_cm⁻¹": [1669, 1238, 443], "highest_filled_Kohn–Sham_level_with_over_8%_on_H,_where_near_or_over_the_valence_edge_eV": {"r²SCAN": -0.35, "HSE06": -1.29, "DD-PBE0": -1.99, "HISS": -2.03}, "formation_energy_eV": {"r²SCAN": 1.43, "HSE06": 1.2, "DD-PBE0": 0.88, "HISS": 0.64}, "of_which_the_images'_correction_in_r²SCAN_eV": 0.11, "a_lower_form_one_hop_away": {"hop": "from H on metal to a hydroxyl", "barrier_in_r²SCAN_eV": 1.16, "formation_energy_eV": {"r²SCAN": 1.3, "HSE06": 1.08, "DD-PBE0": 0.76, "HISS": 0.72, "HSE06, relaxed": 1.04}}, "to_add_for_a_free_energy_eV": {"for its H, against 0.05 bar of H₂": {"100 °C": 0.32}}}, {"charge": "−1", "searched_as": "a hydroxyl beside two trapped electrons", "starting_structures": "95, of which 68 gave electrons to the conduction band, 4 trapped their charge elsewhere in the film and 12 went to another place or bonding", "hydrogen_is": "a hydroxyl", "hydrogen": [{"nearest_O_Å": 0.977, "next_O_Å": 1.93, "between_those_O_Å": 2.9, "nearest_O's_metals": "Zn at 2.03 Å (5 O), Zn at 2.19 Å (3 O), Zn at 2.19 Å (5 O)", "Bader_charge_e": 0.58}], "trapped_electrons": {"of_the_highest_filled_level": "Zn with 3 O has 18% (and gains 0.51 e), Zn with 3 O has 14% (and gains 0.37 e), In with 4 O has 8% (and gains 0.28 e)", "closest_of_those_metals": "Zn–Zn at 2.45 Å, against 3.09 in the perfect film"}, "from_the_chosen_site_Å": 3.06, "film's_change": {"furthest_move": "O by 2.11 Å", "move_over_0.5_Å": "5 O, 3 Zn and 1 In", "bonds_broken": "1 In–O and 2 Zn–O", "bonds_made": "1 In–O and 2 Zn–O"}, "atoms_within_3.5_Å_xyz": "H 0.00 0.00 0.00; O 0.22 -0.43 0.85; O -0.60 0.84 -1.63; Zn 0.20 0.97 2.32; Zn 1.33 0.77 -2.15; Zn -1.45 -0.98 -1.99; Zn -0.86 -2.32 1.01; O -2.11 -1.84 -0.47; Zn 2.01 -1.64 1.15; In -0.40 2.77 -0.57; O 2.49 -0.59 -1.47; O -0.09 2.73 1.48; O 1.60 2.45 -1.13; Zn 1.51 -2.40 -1.59; O -2.23 0.44 2.41; O -0.21 -2.34 -2.47; In -3.25 -0.57 0.87", "H's_wavenumbers_cm⁻¹": [3477, 989, 769], "trapped_electrons'_Kohn–Sham_level_eV": {"r²SCAN": -0.25, "HSE06": -0.86, "DD-PBE0": -1.53, "HISS": -1.36, "HSE06, relaxed": -0.9}, "formation_energy_eV": {"r²SCAN": 1.33, "HSE06": 1.06, "DD-PBE0": 0.75, "HISS": 0.83, "HSE06, relaxed": 1.03}, "of_which_the_images'_correction_in_r²SCAN_eV": 0.08, "relaxed_at_+1,_in_r²SCAN_at_the_lower_cutoff": {"over_the_form_given_at_+1_eV": 0.61, "film's_furthest_atom_from_its_first_place_Å": 1.57}}], "level_(+1/−1)_from_the_conduction_edge_eV": {"r²SCAN": 1.08, "HSE06": 0.84, "DD-PBE0": 0.54, "HISS": 0.48, "HSE06, relaxed": 0.81}, "that_level_with_each_form_at_−1_eV": {"searched as H⁻ on metal": {"r²SCAN": 1.13, "HSE06": 0.91, "DD-PBE0": 0.6, "HISS": 0.48}, "searched as a hydroxyl beside two trapped electrons": {"r²SCAN": 1.08, "HSE06": 0.84, "DD-PBE0": 0.54, "HISS": 0.58, "HSE06, relaxed": 0.81}}, "that_level_with_the_lower_forms_one_hop_away_eV": {"r²SCAN": 1.06, "HSE06": 0.84, "DD-PBE0": 0.54, "HISS": 0.52, "HSE06, relaxed": 0.81}, "stable_charge_at_the_conduction_edge,_before_any_hop": {"r²SCAN": "+1", "HSE06": "+1", "DD-PBE0": "+1", "HISS": "+1", "HSE06, relaxed": "+1"}, "those_methods_agree_on_it": true, "notes": ["In the first form at −1, relaxing in HSE06 led to another structure, with a move of 0.6 Å, so that has no value.", "In the first form at −1, it settled outside the places or the bonding that were searched, and the values are for where it went.", "In the second form at −1, in r²SCAN, the highest filled level lies over the conduction edge or within 0.3 eV of it, so in a larger cell the band may take its electrons.", "In the second form at −1, the film doesn't go back once the defect is undone, but in r²SCAN stays 0.98 eV over where it began."], "note_on_the_runs": "A run of rough relaxations has up to four, with the time of all and the steps of the longest.", "run_times": ["rough r²SCAN relaxations of a search, in our DFT code, 32 runs (153 to 154 atoms): 42 to 416 s each on 8 vCPUs (AMD EPYC).", "relaxations with a learned potential, and not DFT, 2 runs (154 atoms): 7 to 8 s each on one shared H100.", "r²SCAN relaxation and single point, in our DFT code, 5 runs (153 to 154 atoms): 130 to 216 s each on 8 vCPUs (AMD EPYC, Intel Xeon).", "single points in HSE06, DD-PBE0, HISS, with the search for lower states, in our DFT code, 3 runs (153 to 154 atoms): 33 to 45 s each on one H200.", "HSE06 relaxation and single point, in our DFT code, 3 runs (153 to 154 atoms): 18 to 32 s each on one H200.", "r²SCAN force constants by finite differences, in our DFT code, 3 runs (154 atoms): 214 to 410 s each on 8 vCPUs (AMD EPYC, Intel Xeon).", "the molecule H₂ in each method, in our DFT code (2 atoms): 55 s on one H200.", "rough r²SCAN relaxations of a search, in our DFT code, 27 runs (153 to 154 atoms): 159 to 1,944 s each on 4 vCPUs (AMD EPYC, Intel Xeon).", "single points in HSE06, DD-PBE0, HISS, with the search for lower states, in our DFT code (154 atoms): 1,126 s on 16 vCPUs (Intel Xeon).", "HSE06 relaxation and single point, in our DFT code (154 atoms): 637 s on 16 vCPUs (Intel Xeon).", "rough r²SCAN relaxations of a search, in our DFT code (153 atoms): 7 s on one H200.", "r²SCAN relaxation and single point, in our DFT code (153 atoms): 12 s on one H200.", "single points in r²SCAN, HSE06, DD-PBE0, HISS, with the search for lower states, in our DFT code (153 atoms): 113 s on one H200.", "single points in HSE06, with the search for lower states, in our DFT code (153 atoms): 38 s on one H200."]}